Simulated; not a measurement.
{"formula": "VFeCoNi", "space_group": "Pmmm", "property": "relaxed structure and formation energy", "method": {"name": "r²SCAN", "program": "dft", "known_error": "On magnetic metals in our tests, it missed measured formation enthalpies by 0.08 eV per atom and volumes by 2% on average. Its competing phases and elements may have used any of our builds. Put on one zero, their energies agreed within 0.13 meV per atom in nine of ten, but about one magnetic run in fifty ended in another state."}, "notes": ["A learned potential took the relaxation's first steps, and DFT finished it. No distortion of lower symmetry was looked for, except any that an order of spins or orbitals brings, so the crystal may be unstable against one.", "The hull is built from a list of measured and predicted phases of these elements, in the same method. Most of those were relaxed by a learned potential and then loosely by DFT, which in a few left the potential's cell as it was.", "In our tests the cohesive energies of 22 transition metals missed by 0.4 eV per atom on average, and a compound carries its elements' errors in proportion.", "The states at the Fermi level are averaged over about 0.1 eV.", "Our list of phases has no other structure of this formula, so none was compared.", "r²SCAN puts the magnetic metals Cr, Fe and Co too low in energy beside many of their compounds, so one that has been made can seem unstable, most of all where that element is among its competing phases. In our tests, the formation energies of CoSb, Co₂P, Zr₂Co, HfCo₂, FeGe, FeSi and Cr₃Si lay about 0.1 to 0.2 eV per atom above measured ones, but those of Pt's alloys with Cr or Fe (CrPt₃, FePt, FePt₃ and Fe₃Pt) lay about as far below.", "r²SCAN can give a metal moments that are too large, or that the real one lacks, and can choose the wrong order."], "values": {"formation_energy_eV_per_atom": -0.129, "energy_above_hull_meV_per_atom": 83, "cohesive_energy_eV_per_atom": 4.81, "band_gap_eV": 0.0, "states_at_fermi_level_per_eV_per_atom": 0.44, "unenhanced_sommerfeld_coefficient_mJ_per_K2_per_mol_of_atoms": 1.04, "density_g_per_cm3": 8.25, "volume_Å3_per_atom": 11.3, "magnetic_order": "ferrimagnetic", "kind_of_order_is_decided_in_this_method": true, "net_moment_μB_per_formula_unit": 1.86, "dimensions_of_bonding": 3, "is_polar": false, "nearest_neighbours_Å": {"Fe–Co": 2.51, "V–Ni": 2.51}, "neighbours": {"V": "4 Ni at 2.51 Å, 4 Co at 2.52 Å and 4 Fe at 2.53 Å [cuboctahedron]", "Fe": "4 Co at 2.51 Å, 4 Ni at 2.52 Å and 4 V at 2.53 Å [cuboctahedron]", "Co": "4 Fe at 2.51 Å, 4 V at 2.52 Å and 4 Ni at 2.53 Å [cuboctahedron]", "Ni": "4 V at 2.51 Å, 4 Fe at 2.52 Å and 4 Co at 2.53 Å [cuboctahedron]"}, "shortest_distances_of_other_pairs_Å": {"V–V": 3.53, "Fe–Fe": 3.53, "Co–Co": 3.53, "Ni–Ni": 3.53}, "lowest_mixture_of_other_formulas": [{"formula": "FeCo", "space_group": "Pm-3m", "share_of_atoms": 0.5, "formation_energy_eV_per_atom": -0.219, "structure_is_from": "the Materials Project"}, {"formula": "V3Ni2", "space_group": "P2/m", "share_of_atoms": 0.312, "formation_energy_eV_per_atom": -0.192, "structure_is_from": "the Materials Project"}, {"formula": "VNi2", "space_group": "Immm", "share_of_atoms": 0.188, "formation_energy_eV_per_atom": -0.226, "structure_is_from": "the Materials Project"}], "energy_above_that_mixture_meV_per_atom": 83}, "structure": {"cell": {"a": 3.584, "b": 3.532, "c": 3.57}, "sites": [["V", "1a", 0, 0, 0], ["Fe", "1d", 0.5, 0, 0.5], ["Co", "1f", 0.5, 0.5, 0], ["Ni", "1g", 0, 0.5, 0.5]], "relaxed_in": "r²SCAN", "before_relaxation": {"source": "a calculated one from the Alexandria database", "space_group": "Pmmm", "cell": {"a": 3.523, "b": 3.576, "c": 3.581}, "sites": [["V", "1a", 0, 0, 0], ["Fe", "1d", 0.5, 0, 0.5], ["Co", "1f", 0.5, 0.5, 0], ["Ni", "1g", 0, 0.5, 0.5]]}}, "notes_on_the_results": {"notes": ["The formation energy is relative to bcc V, ferromagnetic bcc Fe, ferromagnetic fcc Co (lower in r²SCAN than its usual form) and ferromagnetic fcc Ni."]}, "run_times": {"relaxation_and_ground_state": ["The learned potential PET-OMat, first guess at the structure, which DFT may not use (4 atoms): 9 s on 4 vCPUs (AMD EPYC).", "r²SCAN single point (4 atoms, 200 k-points, spin-polarised): 17 s on 4 vCPUs (AMD EPYC).", "r²SCAN relaxation, 3 runs (spin-polarised): from 12 s (4 atoms, 896 k-points, 7 steps) to 28 s (8 atoms, 448 k-points, 7 steps) on 16 vCPUs (AMD EPYC), summing to 68 s.", "r²SCAN single point, 13 runs (light settings): from 9 s (4 atoms, 972 k-points) to 40 s (8 atoms, 486 k-points, spin-polarised) on 4 vCPUs (AMD EPYC), summing to 4.5 min.", "r²SCAN single point, 5 runs (8 atoms, spin-polarised): from 15 s (512 k-points, light settings) to 26 s (8×8×8 k-mesh, light settings) on 16 vCPUs (AMD EPYC), summing to 94 s.", "r²SCAN single point with band energies (4 atoms, 4,394 k-points, bands at 716 k-points, spin-polarised): 16 s on 16 vCPUs (AMD EPYC).", "Together these used 67 vCPU-minutes."]}}